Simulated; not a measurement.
{"formula": "AlTiNbO6", "space_group": "P4_2nm", "property": "electronic permittivity and Born charges", "method": {"name": "HSE06 perturbation theory, with the ions held, on the structure from r²SCAN", "program": "dft", "known_error": "In our tests of HSE06 on 19 crystals without moments, the electronic permittivity was typically 2% from the measured one, and at worst 35% too low."}, "notes": ["The indices and the reflectance, at normal incidence, hold well below the gap and above the vibrations, and the polarisability is by Clausius and Mossotti's relation. A single permittivity is a mean over directions, and the single index and the reflectance follow from the mean electronic permittivity. The principal indices are listed lowest first, and the birefringence is their spread.", "Tensors have x along a and y in the plane of a and b, and a Born tensor is that of the atom at its site's listed position, with a row for each direction of the field. An element's sites are numbered in the structure's order.", "The remaining notes are on the crystal's structure and ground state.", "The gap in r²SCAN is typically 20 to 30% too narrow, by our tests."], "caution": "Some of these results are doubtful; see the notes after them.", "structure": {"cell": {"a": 4.578, "c": 8.86}, "sites": [["Al", "2a", 0, 0, 0], ["Ti", "2a", 0, 0, 0.3308], ["Nb", "2a", 0, 0, 0.666], ["O", "4c", 0.1913, 0.1913, 0.1625], ["O", "4c", 0.1953, 0.1953, 0.8384], ["O", "4c", 0.2006, 0.2006, 0.4989]], "relaxed_in": "r²SCAN", "starting_structure": "a guess, made by putting other elements into a known structure and scaling its cell"}, "values": {"electronic_permittivity": 5.03, "refractive_index": 2.24, "principal_refractive_indices": [2.192, 2.192, 2.34], "birefringence": 0.147, "reflectance_below_the_gap": 0.147, "electronic_polarisability_Å3_per_formula_unit": 12.7, "electronic_permittivity_tensor": [[4.81, 0, 0], [0, 4.81, 0], [0, 0, 5.47]], "born_charges_e": [{"site": "Al", "mean": 3.59, "tensor": [[3.49, -0.51, 0], [-0.51, 3.49, 0], [0, 0, 3.79]]}, {"site": "Ti", "mean": 6.04, "tensor": [[5.7, -0.75, 0], [-0.75, 5.7, 0], [0, 0, 6.73]]}, {"site": "Nb", "mean": 7.28, "tensor": [[6.87, -0.74, 0], [-0.74, 6.87, 0], [0, 0, 8.1]]}, {"site": "O1", "mean": -2.87, "tensor": [[-3.02, -1.67, 0.58], [-1.67, -3.02, 0.58], [0.6, 0.6, -2.57]]}, {"site": "O2", "mean": -2.86, "tensor": [[-2.88, -1.55, -0.71], [-1.55, -2.88, -0.71], [-0.63, -0.63, -2.84]]}, {"site": "O3", "mean": -2.72, "tensor": [[-2.13, -0.81, 0.17], [-0.81, -2.13, 0.17], [0.15, 0.15, -3.91]]}]}, "ground_state": {"method": "r²SCAN", "program": "dft", "energy_above_hull_meV_per_atom": 36, "magnetic_order": "none"}, "notes_on_the_results": {"notes": ["The structure's stability wasn't tested in HSE06. In r²SCAN a vibration at Γ is imaginary, at 92i cm⁻¹."]}, "run_times": {"this_property": ["HSE06 single point (18 atoms, 32 k-points): 28 s on 16 vCPUs (Intel Xeon).", "HSE06 DFPT permittivity and Born charges with their ground state (18 atoms, 32 k-points): 3.6 min on 16 vCPUs (Intel Xeon).", "Together these used 66 vCPU-minutes."]}}